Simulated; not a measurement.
{"formula": "AgGaO2", "space_group": "Pna2_1", "property": "electric field gradients and quadrupole couplings", "method": {"name": "r²SCAN", "program": "dft", "known_error": "In our tests on 74 crystals, 83 quadrupole couplings of various elements lay typically 10% from the measured ones, and within 25% four times in five, though small ones can be far off."}, "notes": ["The gradients are for atoms at rest. Vzz is the tensor's principal value of largest size. A coupling is the size of eQVzz/h, for the isotope's tabulated quadrupole moment Q (Stone, IAEA, INDC(NDS)-0833, 2021). A site's number counts its element's sites in the structure's order.", "The remaining notes are on the crystal's structure and ground state.", "A real form can lie above another if it is made at high pressure or temperature. DFT can also misrank two forms, as r²SCAN puts rutile above anatase, and hcp Co above bcc.", "r²SCAN puts Cu's and Ag's filled d levels too high, so such a compound's gap is typically 0.8 to 1.5 eV too narrow, and can close."], "caution": "Some of these results are doubtful; see the notes after them.", "structure": {"cell": {"a": 5.532, "b": 7.162, "c": 5.502}, "sites": [["Ag", "4a", 0.0474, 0.1288, 0], ["Ga", "4a", 0.0622, 0.6243, 0.0039], ["O", "4a", 0.0396, 0.5815, 0.3334], ["O", "4a", 0.1177, 0.1672, 0.4269]], "relaxed_in": "r²SCAN", "starting_structure": "a measured one from the Crystallography Open Database"}, "values": {"sites": {"Ag": {"Vzz_1e21_V_per_m2": 6.15, "asymmetry": 0.99}, "Ga": {"Vzz_1e21_V_per_m2": 0.47, "asymmetry": 0.67, "Vzz_axis": "at 65° to its shortest bond (to O)", "isotope": "69Ga", "quadrupole_coupling_size_MHz": 1.96, "highest_NQR_line_MHz": 1.05}, "O1": {"Vzz_1e21_V_per_m2": 6.07, "asymmetry": 0.89, "isotope": "17O", "quadrupole_coupling_size_MHz": 3.76, "highest_NQR_line_MHz": 1.01}, "O2": {"Vzz_1e21_V_per_m2": 5.41, "asymmetry": 0.77, "isotope": "17O", "quadrupole_coupling_size_MHz": 3.35, "highest_NQR_line_MHz": 0.921}}}, "ground_state": {"method": "r²SCAN", "program": "dft", "energy_above_hull_meV_per_atom": 89, "magnetic_order": "none"}, "notes_on_the_results": {"notes": ["By Löwdin's projections, Ga's p orbital along the axis of Vzz holds 0.44 electrons, and the two across it 0.45 each on average. These counts move charge from anions to cations, so they compare only between sites with like neighbours, and to about 0.03 electron. So small an imbalance says little about the gradient.", "Where the asymmetry is near 1, Vzz's sign and axis say little.", "The remaining notes are on the crystal's structure and ground state.", "The crystal lies 89 meV per atom above another structure of this formula, one from the Materials Project in space group P6_3/mmc."]}, "run_times": {"this_property": ["r²SCAN single point with electric field gradients (16 atoms, 200 k-points): 22 s on 4 vCPUs (AMD EPYC).", "r²SCAN single point (16 atoms, 200 k-points): 31 s on 4 vCPUs (AMD EPYC).", "Together these used 3.5 vCPU-minutes."]}}